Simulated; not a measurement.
{"film": "amorphous In–Ga–Zn oxide (In:Ga:Zn = 1:4:1)", "defect": "one H in an oxygen vacancy", "method": "Plane-wave PAW DFT in VASP 6.6.1, with the potentials In_d, Ga_d_GW, Zn, O and H, at 450 eV, in a periodic amorphous cell of about 72 metal atoms, made self-consistent at the one k-point (¼, ¼, ¼). Each run begins with a rough one in PBEsol, which in a charged cell gives a BRMIX warning, as it starts from neutral atoms. Every run is a single point at a structure that r²SCAN relaxed in our DFT code, in a cell that a learned potential had quenched. A defect's structure is a minimum from a search about one site. It needn't be the lowest there, nor its charge the stable one. The cell has one defect for about 100 O, and a uniform background cancels any charge. Its O are matched to the perfect film's by the least movement, which also names any vacant site, and a distance from the defect is from the nearest of that site and its H. r²SCAN and LAK are meta-GGAs, and HSE06 is a screened hybrid. A shift is a core electron's binding energy, as XPS sees it, less its element's mean in the perfect cell. An initial-state shift has no hole, and is that of the depth of r²SCAN's 1s level, for the metals too. A shift with the hole comes from the cost in total energy of taking an electron from one atom's O 1s, In 3d, Ga 2p or Zn 2p shell and out of the cell, while the valence electrons relax, without spin, and the atoms and the other core electrons are held. That cost less the 1s level's depth is set against its mean over eight O, or two atoms of that metal, drawn at random from the perfect cell, and the difference is added to the initial-state shift. A defect's cell is aligned with the perfect one on the levels of the half of the atoms that lie furthest from the defect. The atoms described are any hydroxyl's O, the nearest metal to any H on metal and, where electrons are trapped, the nearby metal or pair of metals whose spheres gain most s electrons in r²SCAN. Beside an H, those must also match the metals that hold the electrons in our DFT code. If that leaves no O or no metal, the most changed one is added, which is that within 4 Å whose 1s level the defect moves most, up or down. In, Ga and Zn count as bonded to O within 2.65, 2.35 and 2.5 Å, and to H within 2.45, 2.2 and 2.25, and H to O within 1.3.", "film's_making": "The film is modelled by 8 cubic, periodic and stoichiometric cells of 174 atoms, with no surface and no hydrogen of their own. A learned potential cooled each from a melt, at 10 K/ps from 1,900 to 700 K, at no pressure. r²SCAN relaxed the cells to zero pressure, though a cube keeps a shear stress of about 1 GPa, and aged them: it put a vacancy (neutral, and +2) or a proton at each O, or a hydride beside each metal atom, relaxed, undid that and relaxed again, and kept any form that was over 0.04 eV lower with no O–O or metal–metal bond. A wider search can still find lower ones. A sputtered or ALD film isn't made so, and its structure may differ.", "known_errors": "An initial-state shift can have the wrong sign beside a defect: in our first 450 or so defects, r²SCAN's hole added 0.4 to 1.0 eV at a hydroxyl, and took 0.3 to 1.0 eV from a metal with trapped electrons, 0.2 ± 0.1 from a hydride's metal and 0.1 ± 0.2 from an O beside a vacancy. Beside a charged defect that was alone, with no free carriers, the shifts would be roughly 0.2 eV higher for each positive charge and lower for each negative one, which can be 100% of them, and that isn't added. The few drawn atoms leave the zero of the shifts with a hole unsure by about 0.04 eV, or 8% of a shift of 0.5 eV. In five defects' cells, a cutoff of 600 eV or four k-points moved r²SCAN's shifts by at most 0.01 eV, or 2% of their mean size. Between gases, such shifts were within about 5% of those of PySCF with all electrons, though each metal had only two or three gases. No larger cell was tried, and no second code has repeated a film.", "lab_check": "Against hydroxyls' measured O 1s shifts in eight crystalline hydroxides and oxyhydroxides, r²SCAN's were 14% (0.16 eV) off on average, mostly too small, which passes our bar of 25%. LAK's and HSE06's were 12% off. In amorphous InGaZnO₄, ZnGa₂O₄ and ZnAl₂O₄, seven separations of O 1s from a metal's line, less the same in that metal's own oxide, were 92% (0.23 eV) off in r²SCAN, which misses that bar, though the sources themselves scatter by 0.1 to 0.3 eV. The shifts of metal–metal bonds in GaSe and InSe had the right sign and were 33% too small, but are too few for a test. No shift at a vacancy or a hydride was checked.", "series": "XPS shifts: single H atoms in oxygen vacancies in amorphous In–Ga–Zn oxide (In:Ga:Zn = 1:4:1)", "cell": {"name": "cell 8, site 169", "atoms_with_no_defect": "In12 Ga48 Zn12 O102", "side_Å": 12.8, "film's_density_g/cm³": 5.53}, "charge": "−1", "hydrogen_is": "H on metal", "metals_about_the_vacant_site_in_the_perfect_film": "InGa2Zn", "atoms_within_4_Å_of_the_defect_or_described_below,_by_their_numbers_in_this_cell,_xyz_in_Å": "the vacant site: -0.17 0.30 -0.44; H 173: 0.00 0.00 0.00; In 5: -1.27 -0.88 0.99; Zn 62: 1.70 -0.49 -0.75; Ga 58: -0.27 -0.35 -2.56; O 155: 0.24 -0.85 2.58; Zn 71: 1.35 0.80 2.26; O 92: 2.42 -0.69 1.11; Ga 36: 0.30 3.02 -0.09; O 85: 0.21 -2.75 0.53; O 97: -1.37 -1.81 -1.97; O 95: -1.28 2.68 0.80; O 83: -3.01 -0.15 0.11; O 124: 1.60 2.28 0.96; O 149: 0.37 2.78 -1.98; O 165: 2.58 1.11 -1.50; Ga 22: 1.50 -2.20 1.87; O 125: 1.63 -2.05 -1.94; O 171: -2.40 2.24 -2.14; O 104: -2.29 0.51 2.57; Ga 39: -0.82 2.26 -3.36; O 127: -1.54 0.57 -3.88; In 9: -0.01 -3.41 -1.47; Ga 45: 3.14 2.10 -0.06; Ga 51: 2.08 2.09 -3.03; O 142: -2.07 -2.63 1.98; Ga 48: -1.69 2.34 2.67; O 123: -0.11 1.63 3.59", "about_this_form": ["A wider search in r²SCAN has since found a lower form at this site and charge.", "In r²SCAN this form's highest filled level lies over the conduction edge or within 0.3 eV of it, so in a larger cell the band may take its electrons.", "Its H is bonded as at charge +1, and metals nearby trap the two further electrons. Except in Ga-rich films with no In, such forms nearly always lie over their site's form at +1 in HSE06, even with the Fermi level at the conduction edge."], "atoms": [{"line": "O 1s of atom 83", "is": "the most changed O within 4 Å", "neighbours_(and_how_many_O_each_metal_has)": "Ga at 1.81 Å (4 O), In at 2.08 Å (5 O), In at 2.15 Å (6 O)", "from_the_defect_Å": 2.93, "in_the_perfect_film": "Ga at 1.87 Å (4 O), Ga at 1.95 Å (5 O), In at 2.14 Å (6 O), In at 2.50 Å (6 O)", "moved_from_there_Å": 0.3, "initial-state_shift_in_r²SCAN_eV": -0.74, "of_which_the_change_from_the_perfect_film_eV": -0.81, "shift_with_the_hole_eV": {"r²SCAN": -0.88, "LAK": -0.9, "HSE06": -0.9}}, {"line": "In 3d of atom 5", "is": "the nearest metal to an H on metal", "neighbours": "O at 2.08, 2.16, 2.20, 2.34 and 2.43 Å; H at 1.84 Å; nearest metal Ga at 3.19 Å", "from_the_defect_Å": 1.84, "in_the_perfect_film": "O at 2.11, 2.12, 2.14, 2.25, 2.27 and 2.28 Å; nearest metal Ga at 2.90 Å", "moved_from_there_Å": 0.11, "initial-state_shift_in_r²SCAN_eV": -0.32, "of_which_the_change_from_the_perfect_film_eV": -0.29, "shift_with_the_hole_eV": {"r²SCAN": -0.68, "LAK": -0.67, "HSE06": -0.72}}, {"line": "Ga 2p of atom 58", "is": "a metal with a share of the trapped electrons", "neighbours": "O at 1.92 and 2.04 Å; nearest metal Zn at 2.68 Å", "from_the_defect_Å": 2.22, "in_the_perfect_film": "O at 1.88, 1.92, 1.95, 1.97 and 1.99 Å; nearest metal Ga at 2.79 Å", "moved_from_there_Å": 1.71, "s_electrons_gained_in_r²SCAN": 0.36, "initial-state_shift_in_r²SCAN_eV": -0.34, "of_which_the_change_from_the_perfect_film_eV": -0.52, "shift_with_the_hole_eV": {"r²SCAN": -0.98, "LAK": -0.97, "HSE06": -1.07}}], "other_atoms_within_4_Å": {"columns": "the atom (and its neighbours), its distance from the defect in Å, its initial-state shift in r²SCAN, and the change in that from the perfect film, in eV", "rows": ["Zn 62 (3 O and 1 H, was 4 O) 1.92 0.17 0.56", "O 155 (In2GaZn) 2.73 -0.59 -0.30", "Zn 71 (5 O) 2.75 -0.28 -0.37", "O 92 (Ga2Zn2) 2.75 -0.66 -0.26", "Ga 36 (4 O) 2.78 0.41 0.21", "O 85 (In2Ga2) 2.81 -0.38 -0.23", "O 97 (InGa2) 2.87 -0.25 0.17", "O 95 (InGa2) 2.91 0.17 0.25", "O 124 (Ga2Zn) 2.94 0.21 0.12", "O 149 (Ga3Zn) 2.97 0.37 0.26", "O 165 (Ga2Zn) 3.05 -0.27 0.14", "Ga 22 (5 O, was 6 O) 3.25 -0.18 -0.14", "O 125 (InGaZn) 3.26 -0.40 0.13", "O 171 (In2Ga2, was InGa2) 3.41 -0.22 0.27", "O 104 (In3Ga) 3.48 -0.39 -0.37", "Ga 39 (5 O) 3.58 -0.05 0.02", "O 127 (Ga3) 3.71 -0.15 -0.49", "In 9 (6 O) 3.72 -0.41 0.07", "Ga 45 (4 O) 3.78 -0.09 0.09", "Ga 51 (5 O) 3.86 0.23 0.21", "O 142 (In2Ga) 3.89 -0.60 -0.15", "Ga 48 (5 O) 3.93 -0.04 -0.08", "O 123 (InGa2Zn) 3.94 -0.01 -0.30"]}, "initial-state_shifts_in_r²SCAN_of_the_cell's_101_O": {"mean_change_from_the_perfect_film_of_the_15_within_4_Å_eV": -0.11, "greatest_eV": {"here": 0.78, "at_the_same_sites_in_the_perfect_film": 0.79}, "number_over_+0.8_eV": {"here": 0, "at_the_same_sites_in_the_perfect_film": 0}}, "rough_addition_to_the_shifts_beside_the_defect_if_it_were_alone,_with_no_background_or_free_carriers,_as_a_point_charge_in_the_film's_calculated_static_permittivity_eV": -0.22, "mean_seconds_for_one_hole_on_16_vCPUs,_with_the_last_two_starting_from_r²SCAN's_orbitals": {"the start in PBEsol": 263, "r²SCAN": 415, "LAK": 463, "HSE06": 2735}, "run_times": ["r²SCAN ground state, with core levels and field gradients, in VASP, 2 runs (174 atoms): 487 to 799 s each on 16 vCPUs (AMD EPYC).", "single points with a core hole in r²SCAN, then LAK, then HSE06, in VASP, 3 runs (174 atoms): 3,221 to 4,460 s each on 16 vCPUs (AMD EPYC, Intel Xeon).", "LAK ground state, with core levels and field gradients, in VASP (174 atoms): 894 s on 16 vCPUs (Intel Xeon).", "HSE06 ground state, with core levels and field gradients, in VASP (174 atoms): 3,182 s on 16 vCPUs (AMD EPYC)."]}